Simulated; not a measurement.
{"formula": "MgAu2Al", "space_group": "P4/mmm", "property": "plasma frequency and Fermi velocity", "method": {"name": "r²SCAN", "program": "The DFT code and BoltzTraP2 26.3.1", "known_error": "In our tests on 28 metals, its plasma frequencies missed the measured ones by 13% in the median and were mostly too high, most of all in the magnets Fe and FeSn, at 1.7 and 2.6 times the measured."}, "notes": ["BoltzTraP2 interpolated the bands from 294 irreducible k-points. The sums over the Fermi surface are at 300 K, without spin–orbit coupling. The plasma frequency is Drude's, unscreened. All electrons are taken to have one mean free path λ, which isn't calculated. Correlations that make electrons heavier are left out."], "caution": "The crystal's structure or ground state is in some doubt; see the notes after the results.", "values": {"plasma_frequency_eV": 8.3, "rms_fermi_velocity_1e5_m_per_s": 13.2, "resistivity_times_mean_free_path_1e-16_ohm_m2": 9.67, "lowest_plasma_frequency_eV": 8.18, "highest_plasma_frequency_eV": 8.53, "resistivity_times_mean_free_path_along_best_axis_1e-16_ohm_m2": 9.43, "resistivity_times_mean_free_path_along_worst_axis_1e-16_ohm_m2": 9.79}, "structure": {"cell": {"a": 4.501, "c": 3.283}, "sites": [["Mg", "1a", 0, 0, 0], ["Au", "2e", 0, 0.5, 0.5], ["Al", "1c", 0.5, 0.5, 0]], "relaxed_in": "r²SCAN", "starting_structure": "a calculated one from the Alexandria database"}, "ground_state": {"method": "r²SCAN", "program": "dft", "energy_above_hull_meV_per_atom": 57, "magnetic_order": "none"}, "notes_on_the_results": {"notes": ["The plasma frequency is 8.18 eV in the ab plane and 8.53 along c, with a root mean square of 8.30. On their own k-mesh, these sums have 0.25 states per eV and atom at the Fermi level.", "The resistivity times λ is 9.79 × 10⁻¹⁶ Ω m² in the ab plane and 9.43 along c, with a harmonic mean of 9.67.", "The remaining notes are on the crystal's structure and ground state.", "The crystal lies 57 meV per atom above another structure of this formula, one built by analogy with a form of MgAu₂Ga, in space group P6_3/mmc."]}, "run_times": {"this_property": ["r²SCAN single point with band energies, 3 runs (4 atoms, 648 k-points): from 7 s (bands at 117 k-points) to 12 s (bands at 320 k-points) on 4 vCPUs (AMD EPYC), summing to 28 s.", "BoltzTraP2, band interpolation and Boltzmann transport, 2 runs (4 atoms, 4 bands): 6 s (117 irreducible k-points) and 6 s (294 irreducible k-points) on 4 vCPUs (AMD EPYC).", "Together these used 2.7 vCPU-minutes."]}}